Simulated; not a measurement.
{"material": "amorphous As₃₁Sb₂₈Si₇Se₃₄", "family": "infrared chalcogenide glasses", "design": {"base": "Se", "second": "Sb", "second_percent": 28, "third": "As", "third_percent": 31, "fourth": "Si", "fourth_percent": 7}, "nominal_atomic_percent": {"As": 31.0, "Sb": 28.0, "Se": 34.0, "Si": 7.0}, "method": "One cell of this glass, which learned potentials quenched from the melt and DFT then relaxed. One cell's values scatter about the glass's. The melts were cooled under a load, which was chosen to bring six trial glasses near their measured densities. So fast a quench leaves more disorder than a real glass has, and the composition may really crystallise or unmix. VASP then calculated the cells in r²SCAN+rVV10 at one k-point, without spin. A cell counts as relaxed if no force is over 0.15 eV/Å. A learned potential proposes how the ions follow a strain or a field, and directions in which it slides are pinned. That can leave one cell's modulus a fifth too high. The moduli are Voigt's averages, an upper bound. Neighbours are counted within 0.4 Å of the sum of their covalent radii but not across four-membered rings, and their means are over the atoms. The mean bond length averages each kind of bond's median. The formation energy is from the elements' crystals and molecules, whose runs had their own cutoff and k-meshes, with no correction. The electrons' responses are plain r²SCAN's. The spectrum is of independent electrons on a finer mesh, with the empty bands raised by HSE06's shift. Tauc's line is fitted where α is 100,000 to 400,000 per cm. The index is at 1550 nm, from that spectrum alone. The index leaves out the defects' absorption, below the Tauc gap or under 0.25 eV in r²SCAN. A nearly gapless cell's index can be a fifth from the others'.", "check_against_measurements": {"summary": "Against measurements on chalcogenide films and glasses, this method's mean error, and its root-mean-square error in a change, were: density 3% low and 4% (32 cases, and 1 with no value); Young's modulus 14% low and 20% (32 cases); index 7% high and 11% (18 cases); dielectric constant κ 4% high and 24% (8 cases, and 2 with no value); Tauc gap 22% low and 29% (27 cases). Over amorphous materials of all sorts, they were 1% high and 2% for 50 bond lengths, and 1% high and 13% for 53 coordination numbers. Between like materials the Tauc gap did no better than predicting no change. There were too few cases to judge dielectric constant κ. No formation energy or thermal conductivity was compared.", "properties": {"density": {"bar": "met", "least_change_taken_as_resolved": "10%"}, "Young's modulus": {"bar": "missed, with an error in a change of 20%, against a bar of 13% and 44% for predicting no change", "least_change_taken_as_resolved": "22%"}, "refractive index": {"bar": "missed, with an error in a change of 11%, against a bar of 3.5% and 22% for predicting no change", "least_change_taken_as_resolved": "13%"}, "mean bond length": {"bar": "missed, with an error in a change of 2.7% among films, against a bar of 2% and 22% for predicting no change", "least_change_taken_as_resolved": "4%"}, "mean coordination number": {"bar": "missed, with an error in a change of 13% (15% among films), against a bar of 10% and 69% for predicting no change", "least_change_taken_as_resolved": "17%"}}, "failed": {"Tauc gap, between like materials": "an error in a change of 29%, against a bar of 9% and 24% for predicting no change"}}, "atoms_in_the_cell": {"As": 32, "Sb": 28, "Se": 35, "Si": 7}, "density_g_per_cm3": 5.031, "youngs_modulus_gpa": 26.782, "mean_coordination": 2.824, "mean_bond_length_angstrom": 2.573, "formation_energy_ev_per_atom": -0.071, "static_dielectric_constant": 22.841, "refractive_index": 4.116, "tauc_gap_ev": 0.699, "bulk_modulus_gpa": 20.17, "shear_modulus_gpa": 10.472, "electronic_dielectric_constant": 14.468, "hse06_gap_between_levels_at_gamma_ev": 0.62, "failures": [], "structure_from_the_learned_potential": {"cubic_cell_side_angstrom": 14.273, "positions_angstrom": {"As": [[9.088, 10.62, 5.628], [7.444, 5.26, 1.225], [4.589, 7.262, 10.523], [13.477, 10.358, 10.18], [12.289, 2.128, 10.906], [5.748, 6.656, 0.112], [2.871, 13.584, 13.317], [11.352, 10.225, 4.908], [9.369, 6.779, 0.703], [3.319, 1.943, 6.379], [12.198, 12.03, 3.538], [5.746, 9.058, 11.83], [13.717, 10.176, 2.947], [2.519, 1.329, 4.124], [1.061, 2.699, 13.058], [12.488, 4.188, 9.547], [12.004, 8.904, 1.645], [7.375, 7.435, 12.731], [11.38, 2.846, 13.074], [10.918, 1.217, 3.893], [8.208, 13.758, 13.656], [4.754, 4.809, 13.05], [13.426, 3.892, 14.001], [0.315, 0.321, 4.501], [3.653, 0.029, 9.561], [2.945, 6.251, 12.155], [4.678, 3.799, 5.513], [6.84, 2.702, 5.696], [7.061, 6.265, 3.492], [4.907, 0.042, 6.371], [8.905, 7.839, 2.92], [11.391, 2.315, 6.042]], "Sb": [[3.638, 12.168, 11.153], [2.094, 2.142, 1.285], [11.472, 7.443, 3.841], [7.163, 9.46, 9.506], [13.501, 7.445, 14.218], [13.654, 10.019, 12.792], [1.823, 4.196, 10.789], [13.47, 2.184, 1.843], [8.134, 10.412, 3.113], [11.197, 8.826, 8.46], [0.634, 8.086, 9.54], [11.17, 0.141, 7.588], [8.618, 4.57, 4.903], [8.916, 13.773, 4.407], [10.457, 11.488, 1.443], [0.609, 0.08, 12.028], [0.395, 13.43, 6.985], [4.434, 13.691, 3.835], [14.192, 4.691, 3.103], [9.293, 3.013, 2.579], [3.159, 12.704, 7.523], [12.958, 12.725, 13.769], [6.682, 1.315, 3.41], [6.413, 5.306, 10.955], [0.807, 9.138, 5.714], [4.564, 7.962, 7.644], [9.947, 1.229, 10.009], [6.282, 13.675, 9.415]], "Se": [[8.335, 10.911, 13.692], [0.835, 11.466, 1.482], [4.243, 9.797, 1.803], [2.59, 7.524, 4.552], [6.217, 13.57, 0.787], [1.341, 7.673, 1.39], [9.133, 11.129, 9.935], [2.297, 4.587, 2.047], [2.865, 5.912, 7.839], [5.166, 2.825, 1.649], [2.234, 9.929, 12.852], [9.842, 14.078, 1.189], [7.664, 2.03, 13.242], [10.928, 5.252, 1.949], [4.908, 3.339, 9.515], [6.534, 6.115, 7.519], [11.15, 12.83, 11.868], [8.678, 14.115, 6.946], [5.652, 9.381, 5.168], [0.547, 4.091, 5.576], [0.096, 1.522, 8.064], [5.973, 11.339, 8.158], [10.168, 4.854, 12.493], [2.099, 9.597, 7.977], [13.749, 5.433, 11.141], [0.729, 12.141, 10.0], [9.48, 6.861, 9.589], [6.194, 12.591, 11.728], [4.072, 1.315, 12.683], [8.99, 3.438, 9.044], [11.092, 8.99, 12.337], [12.426, 10.789, 6.932], [9.303, 8.381, 6.589], [2.288, 11.127, 4.693], [13.205, 7.187, 7.75]], "Si": [[4.798, 4.666, 7.7], [5.769, 1.405, 14.245], [3.734, 9.437, 4.053], [13.77, 2.095, 5.911], [10.305, 4.896, 10.189], [9.914, 10.881, 12.085], [2.185, 9.699, 0.805]]}}, "structure_relaxed_by_dft": {"cubic_cell_side_angstrom": 14.25, "positions_angstrom": {"As": [[9.102, 10.793, 5.826], [7.582, 5.384, 1.043], [4.585, 7.298, 10.675], [13.407, 10.442, 10.223], [12.279, 2.053, 10.927], [5.513, 6.469, 0.19], [2.923, 13.45, 13.295], [11.285, 10.243, 4.886], [8.943, 7.417, 0.348], [3.308, 1.847, 6.39], [12.226, 12.137, 3.651], [5.756, 9.272, 11.909], [13.607, 10.154, 2.997], [2.497, 1.372, 4.115], [1.014, 2.679, 13.04], [12.526, 4.034, 9.46], [11.875, 8.967, 1.587], [7.126, 7.44, 12.89], [11.294, 2.902, 13.048], [11.066, 1.457, 3.937], [8.309, 13.75, 13.537], [4.749, 4.657, 12.956], [13.372, 3.885, 14.001], [0.317, 0.267, 4.53], [3.727, 14.198, 9.538], [2.913, 6.101, 12.227], [4.506, 3.847, 5.514], [6.724, 2.822, 5.703], [6.943, 6.259, 3.31], [4.945, 14.235, 6.293], [8.576, 8.047, 2.759], [11.457, 2.43, 6.165]], "Sb": [[3.702, 12.047, 11.114], [2.139, 2.119, 1.193], [11.096, 7.272, 3.533], [7.253, 9.383, 9.576], [13.426, 7.447, 0.04], [13.635, 9.964, 12.795], [1.8, 4.119, 10.748], [13.518, 2.105, 1.799], [7.817, 10.605, 3.442], [11.173, 8.764, 8.439], [0.455, 8.051, 9.615], [11.092, 0.112, 7.469], [8.48, 4.736, 4.927], [9.037, 13.968, 4.153], [10.458, 11.69, 1.63], [0.625, 0.006, 12.057], [0.448, 13.267, 6.974], [4.33, 13.664, 3.78], [14.234, 4.592, 3.141], [9.407, 3.196, 2.684], [3.215, 12.608, 7.487], [12.937, 12.619, 13.89], [6.528, 1.362, 3.454], [6.374, 5.164, 10.751], [0.867, 8.923, 5.683], [4.34, 7.883, 7.872], [9.951, 1.083, 9.988], [6.357, 13.553, 9.331]], "Se": [[8.449, 10.97, 13.668], [0.816, 11.449, 1.54], [4.254, 9.788, 1.708], [2.944, 7.455, 4.691], [6.374, 13.628, 0.786], [1.303, 7.677, 1.506], [9.163, 11.145, 9.881], [2.339, 4.556, 2.047], [2.686, 5.843, 8.018], [5.408, 2.924, 1.609], [2.179, 9.833, 12.833], [9.969, 14.245, 1.084], [7.679, 2.087, 13.014], [10.982, 5.145, 1.854], [4.884, 3.266, 9.552], [6.408, 6.062, 7.717], [11.27, 12.811, 11.845], [8.598, 0.078, 6.7], [5.83, 9.486, 5.002], [0.699, 3.951, 5.624], [0.096, 1.33, 8.178], [6.04, 11.136, 8.14], [10.257, 4.969, 12.375], [1.96, 9.522, 8.025], [13.745, 5.346, 11.088], [0.837, 12.112, 10.037], [9.472, 6.726, 9.373], [6.265, 12.581, 11.688], [4.075, 1.245, 12.677], [8.971, 3.309, 9.053], [11.098, 8.945, 12.164], [12.555, 10.653, 6.851], [9.163, 8.509, 6.656], [2.294, 10.959, 4.682], [13.144, 7.054, 7.774]], "Si": [[4.652, 4.624, 7.729], [5.865, 1.438, 14.133], [3.835, 9.417, 3.957], [13.809, 2.012, 6.019], [10.356, 4.806, 10.09], [9.991, 10.9, 12.014], [2.139, 9.679, 0.822]]}}, "run_times": ["melt and quench on a learned NEP in LAMMPS, and an anneal on PET-MAD-S 1.6, 6 runs (98 to 102 atoms): 1,476 to 1,625 s each on 4 vCPUs (AMD EPYC).", "r²SCAN+rVV10 relaxation in VASP, 6 runs (98 to 102 atoms): 451 to 1,785 s each on 16 vCPUs (AMD EPYC, Intel Xeon).", "r²SCAN response to a field in VASP, with no result: 8,598 s on 16 vCPUs (AMD EPYC).", "r²SCAN+rVV10 elastic constants in VASP, 6 runs (98 to 102 atoms): 693 to 1,774 s each on 16 vCPUs (AMD EPYC, Intel Xeon).", "HSE06 levels in VASP, 4 runs (98 to 102 atoms): 114 to 225 s each on 16 vCPUs (AMD EPYC, Intel Xeon).", "r²SCAN optical spectrum in VASP, 4 runs (98 to 102 atoms): 529 to 780 s each on 16 vCPUs (AMD EPYC).", "r²SCAN response to a field in VASP, 3 runs (98 to 102 atoms): 1,682 to 3,262 s each on 16 vCPUs (AMD EPYC, Intel Xeon).", "r²SCAN+rVV10 force constants in VASP, 2 runs (98 to 102 atoms): 382 to 912 s each on 16 vCPUs (AMD EPYC, Intel Xeon)."]}